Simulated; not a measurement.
{"formula": "Sr2Rh4IrSb3", "space_group": "P-4m2", "property": "relaxed structure and formation energy", "method": {"name": "r²SCAN", "program": "dft", "known_error": "On compounds other than oxides and halides in our tests, it missed measured formation enthalpies by 0.06 eV per atom and volumes by 1.6% on average. Its competing phases and elements may have used any of our builds. Put on one zero, their energies agreed within 0.13 meV per atom in nine of ten, but about one magnetic run in fifty ended in another state."}, "notes": ["A learned potential took the relaxation's first steps, and DFT finished it. No distortion of lower symmetry was looked for, except any that an order of spins or orbitals brings, so the crystal may be unstable against one.", "The values with spin–orbit coupling rest on a further run, with no atom moved and the spins started along c. All the others leave it out.", "The hull is built from a list of measured and predicted phases of these elements, in the same method. Most of those were relaxed by a learned potential and then loosely by DFT, which in a few left the potential's cell as it was.", "In our tests the cohesive energies of 22 transition metals missed by 0.4 eV per atom on average, and a compound carries its elements' errors in proportion.", "The states at the Fermi level are averaged over about 0.1 eV.", "A label such as Rh1 counts that element's sites, in the structure's order.", "The formation energy is relative to fcc Sr (ferromagnetic in r²SCAN, unlike the real metal; the moments lower that metal by about 8 meV per Sr atom), fcc Rh, fcc Ir and rhombohedral Sb.", "Our list of phases has no other structure of this formula, so none was compared."], "caution": "Some of these results are doubtful; see the notes after them.", "structure": {"cell": {"a": 4.458, "c": 10.637}, "sites": [["Sr", "2g", 0, 0.5, 0.2544], ["Rh", "1a", 0, 0, 0], ["Rh", "1b", 0.5, 0.5, 0], ["Rh", "2g", 0, 0.5, 0.6209], ["Ir", "1c", 0.5, 0.5, 0.5], ["Sb", "1d", 0, 0, 0.5], ["Sb", "2g", 0, 0.5, 0.8667]], "relaxed_in": "r²SCAN", "before_relaxation": {"source": "a calculated one from the Alexandria database", "space_group": "P-4m2", "cell": {"a": 4.474, "c": 10.771}, "sites": [["Sr", "2g", 0, 0.5, 0.2544], ["Rh", "1a", 0, 0, 0], ["Rh", "1b", 0.5, 0.5, 0], ["Rh", "2g", 0, 0.5, 0.6226], ["Ir", "1c", 0.5, 0.5, 0.5], ["Sb", "1d", 0, 0, 0.5], ["Sb", "2g", 0, 0.5, 0.8665]]}}, "values": {"formation_energy_eV_per_atom": -0.629, "energy_above_hull_meV_per_atom": 36, "cohesive_energy_eV_per_atom": 4.64, "band_gap_eV": 0.0, "states_at_fermi_level_per_eV_per_atom": 0.54, "unenhanced_sommerfeld_coefficient_mJ_per_K2_per_mol_of_atoms": 1.27, "density_g_per_cm3": 8.99, "volume_Å3_per_atom": 21.14, "magnetic_order": "antiferromagnetic", "kind_of_order_is_decided_in_this_method": false, "net_moment_μB_per_formula_unit": 0.0, "formation_energy_with_spin_orbit_eV_per_atom": -0.628, "band_gap_with_spin_orbit_eV": 0.0, "states_at_fermi_level_with_spin_orbit_per_eV_per_atom": 0.57, "dimensions_of_bonding": 3, "is_polar": false, "nearest_neighbours_Å": {"Rh–Ir": 2.57, "Rh–Sb": 2.57, "Sr–Sb": 3.41}, "neighbours": {"Sr": "6 Sb (4 at 3.41 and 2 at 3.43 Å), 8 Rh (4 at 3.42 and 4 at 3.51 Å) and 2 Ir at 3.43 Å", "Rh1 and Rh2": "4 Sb at 2.64 Å, 4 Rh at 3.15 Å and 4 Sr at 3.51 Å", "Rh3": "2 Ir at 2.57 Å, 3 Sb (2 at 2.57 and 1 at 2.61 Å) and 4 Sr at 3.42 Å", "Ir": "4 Rh at 2.57 Å, 4 Sb at 3.15 Å and 4 Sr at 3.43 Å [distorted cuboctahedron]", "Sb1": "4 Rh at 2.57 Å, 4 Ir at 3.15 Å and 4 Sr at 3.43 Å [distorted cuboctahedron]", "Sb2": "5 Rh (1 at 2.61 and 4 at 2.64 Å) and 4 Sr at 3.41 Å"}, "lowest_mixture_of_other_formulas": [{"formula": "SrRh3Sb2", "space_group": "C2/m", "share_of_atoms": 0.525, "formation_energy_eV_per_atom": -0.67, "structure_is_from": "Alexandria"}, {"formula": "SrRhSb", "space_group": "P2_1/c", "share_of_atoms": 0.3, "formation_energy_eV_per_atom": -0.875, "structure_is_from": "Alexandria"}, {"formula": "RhIr8", "space_group": "I4/mmm", "share_of_atoms": 0.113, "formation_energy_eV_per_atom": -0.012, "structure_is_from": "Alexandria"}, {"formula": "SrRh2Sb2", "space_group": "P4/nmm", "share_of_atoms": 0.062, "formation_energy_eV_per_atom": -0.785, "structure_is_from": "OQMD"}], "energy_above_that_mixture_meV_per_atom": 36}, "notes_on_the_results": {"notes": ["The magnetic order is undecided, since the lowest states are too close to rank with confidence. Only some starts reach its moments, and DFT often gives such a metal moments that the real one lacks, so this one's may not be real."]}, "run_times": {"relaxation_and_ground_state": ["The learned potential PET-MAD, first guess at the structure, which DFT may not use (10 atoms): 15 s on 4 vCPUs (AMD EPYC).", "r²SCAN single point, 10 runs: from 13 s (10 atoms, 144 k-points, light settings) to 86 s (20 atoms, 72 k-points, spin-polarised, light settings) on 4 vCPUs (AMD EPYC), summing to 5.7 min.", "r²SCAN single point, 9 runs (spin-polarised): from 20 s (10 atoms, 432 k-points) to 59 s (20 atoms, 256 k-points) on 16 vCPUs (AMD EPYC), summing to 5.0 min.", "r²SCAN relaxation, 2 runs (10 atoms, 196 k-points): 14 s (5 steps) and 22 s (spin-polarised, 4 steps) on 16 vCPUs (AMD EPYC).", "r²SCAN single point with band energies (20 atoms, 256 k-points, bands at 75 k-points, spin-polarised): 1.8 min on 16 vCPUs (AMD EPYC).", "r²SCAN single point with density of states (20 atoms, 50 k-points, 400-point k-mesh for the density of states, spin-polarised): 43 s on 16 vCPUs (AMD EPYC).", "r²SCAN+SOC single point with density of states (20 atoms, 50 k-points, 400-point k-mesh for the density of states): 1.7 min on 16 vCPUs (AMD EPYC).", "Together these used 3.0 vCPU-hours."]}}